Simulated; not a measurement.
{"title": "Selective deposition: the packing of a layer of SiMe₃(NMe₂) [(dimethylamino)trimethylsilane] on bare Co(0001)", "series": [{"series": "Selective deposition: a layer of SiMe₃(NMe₂) [(dimethylamino)trimethylsilane] on each surface", "what_changes": "the surface"}, {"series": "Selective deposition: a layer of each inhibitor on bare Co(0001)", "what_changes": "the inhibitor"}], "layer": "a layer of SiC₅H₁₄N from SiMe₃(NMe₂), held by N–Co and C–Co bonds", "equation": "SiMe₃(NMe₂) → SiC₅H₁₄N* + ½ H₂", "notation": "A star marks what is bound to the surface.", "method": {"slab": "The slab was cut from the bulk crystal, with 4 atomic layers. The lowest 2 are held at the bulk's places. Its pattern was then repeated in a wider cell. For this record DFT relaxed all but the 56 held atoms of the slab's 112 (Co₁₁₂), in a periodic cell of 13.03 by 13.03 Å at 120° (1.47 nm²) that is 25 Å high.", "dft": "Plane-wave PAW DFT, with a cutoff of 510 eV (around which the plane waves fade out), a 2×2 mesh of k-points shifted from Γ by 0.5 and 0.5 of a step, Gaussian smearing of 0.2 eV and a dipole correction. Each gas is one molecule in a box, at the same cutoff. Structures were converged on r²SCAN+rVV10's own forces, nearly always to 0.04 eV/Å, and to 0.1 unless a doubt says otherwise, by our optimiser, in which a learned potential only chooses the next point. Each energy is then a single point with a search for lower electronic states, magnetic ones included. That search keeps the slab's magnetic order.", "form": "Its form is the product of a first reaction on the clean face: scission of one of its C–H bonds. Our rule on r²SCAN+rVV10's rates picked it as the likeliest to last, of the forms that were calculated. The hydrogen that it leaves on the face is taken to go as H₂, with no barrier calculated. The fragment may well go on to lose more, which this layer leaves out.", "search": "Molecules were added one at a time, from 405 starts in all, which the potential PET-MAD (PET-MAD-S 1.6, learned from r²SCAN without spin), with D3(BJ) added, relaxed and ranked. The molecules could change their sites, and evenly spaced starts were tried too. The best were also annealed from 450 K with a second learned potential. At each listed coverage DFT took a few steps from the best few of each search, and relaxed the lowest. A lower packing may exist."}, "known_errors": ["This method's transition states missed our check against measurements: r²SCAN+rVV10 put 18 of 19, mostly of small molecules on silicon and metals, lower against the gas than experiments do, and was off by 0.38 eV on average (76% of their mean size, or 3.7 decades in a rate at 250 °C), and rev-vdW-DF2 by 0.30 eV (59%). A second check judged r²SCAN+rVV10's mean errors by pass marks that we fixed beforehand. Its measurements are mostly of small molecules, and its desorptions mostly of weakly bound ones, near 200 K. The 55 free-energy barriers to desorption from metals were 22% off, mostly too high, which passes, but is no better than guessing one value for all (rev-vdW-DF2 was 30% off, mostly too low, and misses). Without Au and Ag r²SCAN+rVV10's error is 32%, which would miss. The 31 on bare oxides and graphite were 18% off, which passes (rev-vdW-DF2 was 29% off, and misses). The 20 prefactors of desorption were 1.5 decades off, mostly too high, which only just passes, but is no better than guessing one value for all. The 16 free-energy barriers to a first reaction on metals were 26% off, mostly too low, which misses (rev-vdW-DF2 was 26% off, mostly too low, and misses). The 14 free-energy barriers to a layer's decomposition on metals were 51% off, mostly too high, which misses, and is no better than guessing one value for all (rev-vdW-DF2 was 50% off, and misses). The worst was four times too high, in a perfect layer that left its fragments no free site, and 3 more layers gave no value. The 10 chances that a precursor reacts at a collision were 4.2 decades off, too high in 8, which misses, and is no better than guessing one value for all (rev-vdW-DF2 was 4.0 decades off, too high in 8, and misses). About half of those references are our estimates from the dose that saturates a face, whereas the calculation is for its best site. The 12 chances that H₂ or CH₄ reacts at a collision with a metal were 1.6 decades off, too high in 12, which passes (rev-vdW-DF2 was 1.0 decades off, too high in 10, and passes). The 43 full layers' densities were 27% off, which misses. On metals the outcome was right for 42 of 43 molecules that react on heating, and 18 of 27 that leave whole, which misses. Another 5 of its slowest cases hadn't ended. No rate was checked for a precursor of Mo, Ru or Hf, on a native oxide, or for any precursor on a layer.", "Of 30 random early layers that were searched again, twice as hard and from another seed, 28 (nine on conductors) were compared in r²SCAN+rVV10, as the other two had since been given another form. The full layer's count changed in 10 (36%), by one molecule in seven and by two in three, so its density is rough. At the same coverage the mean energy of adding moved by 0.05 eV on average (4% of its mean size), either way. The first molecule's moved by over 0.1 eV in five, and by 0.69 eV (32%) at most.", "Every molecule takes one form, that of the first on the clean face, and counts only if it lies about as close to the face as that. Later reactions, such as further bonds to the face or cross-links, are left out, as are the barriers to adding each molecule. The cell holds a whole number of molecules, so the density comes in steps of 0.68 per nm². A real layer has disorder and gaps that so small a cell can't show.", "Energies are electronic ones, extrapolated to no smearing, with no zero-point, thermal or entropy terms and no spin–orbit coupling. They hold for this slab and coverage, and the slab's size wasn't varied for this case.", "These are calculated steps on ideal slabs, and no forecast of whether or where a film grows, even where the methods agree. A rule that we built on such steps called 22 of 50 published cases of selective deposition rightly (44%), where always saying “no selectivity” gets 25."], "coverages": {"about": "An energy of adding is the equation's, for each molecule that was added since the row before, and is negative where that is favourable. Heights are those of each molecule's top atom above the clean face's four highest heavy atoms. The hidden share and the widest opening (a circle's diameter) are of the molecules' van der Waals spheres, seen from straight above. The spacing is the mean distance to the nearest molecule's foot. Charges are Bader's, for each molecule's largest fragment. All but the energies are r²SCAN+rVV10's.", "in_order": [{"molecules": 0, "per_nm2": 0.0, "dipole_e_Å": 0.04, "cell's_moment_muB": 200.0, "work_function_eV": 5.09}, {"molecules": 1, "per_nm2": 0.7, "energy_of_adding_eV": {"r²SCAN+rVV10": -0.89, "rev-vdW-DF2": -0.63, "optB88-vdW": -0.64, "RPBE": 1.02}, "bonds_to_the_face": {"C–Co": {"for_each_molecule": 3.0, "mean_Å": 2.2}, "N–Co": {"for_each_molecule": 1.0, "mean_Å": 2.07}}, "heights_Å": [5.9], "spacing_Å": 13.0, "hidden_share": 0.28, "widest_opening_Å": 7.5, "charge_e": -0.28, "dipole_e_Å": 0.95, "cell's_moment_muB": 200.1, "work_function_eV": 3.98}, {"molecules": 2, "per_nm2": 1.4, "bonds_to_the_face": {"C–Co": {"for_each_molecule": 3.0, "mean_Å": 2.19}, "N–Co": {"for_each_molecule": 1.0, "mean_Å": 2.09}}, "heights_Å": [5.9, 6.0], "spacing_Å": 6.5, "hidden_share": 0.55, "widest_opening_Å": 5.8, "charge_e": -0.33, "dipole_e_Å": 1.48, "cell's_moment_muB": 200.3, "work_function_eV": 3.32}, {"molecules": 3, "per_nm2": 2.0, "is": "the full layer", "bonds_to_the_face": {"C–Co": {"for_each_molecule": 3.0, "mean_Å": 2.2}, "N–Co": {"for_each_molecule": 1.0, "mean_Å": 2.1}}, "heights_Å": [5.9, 5.9, 6.0], "spacing_Å": 6.3, "hidden_share": 0.81, "widest_opening_Å": 2.8, "charge_e": -0.38, "dipole_e_Å": 1.82, "cell's_moment_muB": 200.5, "work_function_eV": 2.92}, {"molecules": 4, "per_nm2": 2.7, "is": "one more than the full layer", "bonds_to_the_face": {"C–Co": {"for_each_molecule": 3.0, "mean_Å": 2.21}, "N–Co": {"for_each_molecule": 1.0, "mean_Å": 2.12}}, "heights_Å": [6.1, 6.1, 6.1, 6.1], "spacing_Å": 5.8, "hidden_share": 0.99, "widest_opening_Å": 0.3, "charge_e": -0.4, "dipole_e_Å": 2.1, "cell's_moment_muB": 201.0, "work_function_eV": 2.58}]}, "full_layer": {"criterion": "By our own criterion the layer is full once further molecules would each gain over 0.5 eV less than the first, on average. That is the least limit that we use.", "molecules": 3, "per_nm2": 2.0, "count_by_each_method_among_the_listed_coverages": {"r²SCAN+rVV10": 3, "rev-vdW-DF2": 3, "optB88-vdW": 3, "RPBE": 2}}, "values": [{"quantity": "the energy of adding the first molecule", "eV": {"r²SCAN+rVV10": -0.89, "rev-vdW-DF2": -0.63, "optB88-vdW": -0.64, "RPBE": 1.02}}, {"quantity": "the mean energy of adding a molecule, up to the full layer", "eV": {"r²SCAN+rVV10": -0.72, "rev-vdW-DF2": -0.48, "optB88-vdW": -0.55, "RPBE": 1.31}}], "notes": ["On a 3×3 mesh of k-points, r²SCAN+rVV10 moves the first molecule's energy by -0.01 eV (1%).", "On a 3×3 mesh of k-points, r²SCAN+rVV10 moves the full layer's mean energy by +0.00 eV (0%)."], "structure": {"about": "The full layer as r²SCAN+rVV10 relaxed it, in Å, without the hydrogens on carbon. The vacuum lies along +z.", "cell_in_the_plane": [[13.03, 0.0], [-6.52, 11.29]], "molecules": ["Si 5.68 8.66 15.57; C 6.69 7.17 15.11; C 6.76 10.15 15.82; C 4.75 8.24 17.14; C 3.62 8.03 13.77; N 4.45 9.10 14.33; C 3.66 10.24 14.83", "Si -0.34 4.01 15.54; C -1.24 2.44 15.17; C 1.50 3.73 15.64; C -1.00 4.64 17.18; C -1.98 5.47 13.78; N -0.62 5.30 14.32; C -0.05 6.56 14.82", "Si 5.02 -0.76 15.61; C 3.95 -2.23 15.24; C 6.82 -1.23 15.70; C 4.44 -0.06 17.25; C 3.53 0.69 13.76; N 4.87 0.52 14.37; C 5.41 1.79 14.88"], "atoms_of_the_face_that_they_are_bonded_to": "Co 10.24 4.30 12.05; Co -2.33 6.72 12.03; Co -0.44 5.09 12.24; Co 2.35 8.33 12.03; Co -3.72 10.76 12.04; Co 3.25 1.90 12.03; Co 4.19 6.73 12.04; Co 4.69 9.14 12.26; Co 5.14 0.27 12.28"}, "run_times": ["search for a layer's packing with the learned potential PET-MAD and D3(BJ), 5 runs (133 to 217 atoms): 388 to 1,039 s each on 32 vCPUs (AMD EPYC).", "r²SCAN+rVV10 relaxation, with the learned potential PET-OMat choosing the steps, 3 runs (112 to 154 atoms): 290 to 2,031 s each on 32 vCPUs (AMD EPYC, Intel Xeon).", "r²SCAN+rVV10 single point, with a search for lower electronic states, 7 runs (112 to 196 atoms): 327 to 2,004 s each on 32 vCPUs (AMD EPYC, Intel Xeon).", "anneals by molecular dynamics, and relaxations with a learned potential, and not DFT, 4 runs (133 to 196 atoms): 72 to 210 s each on one shared H100.", "r²SCAN+rVV10 start of a relaxation, with the learned potential PET-OMat choosing the steps, 20 runs (133 to 196 atoms): 622 to 4,411 s each on 32 vCPUs (AMD EPYC, Intel Xeon).", "r²SCAN+rVV10 relaxation of a molecule in the DFT code, with the learned potential PET-MAD choosing the steps, 2 runs (2 to 22 atoms): 13 to 45 s each on 8 vCPUs (AMD EPYC).", "r²SCAN+rVV10 single point of a molecule in the DFT code, with a search for lower electronic states, 2 runs (2 to 22 atoms): 14 to 36 s each on 8 vCPUs (AMD EPYC).", "search for a layer's weakest molecule with the learned potential PET-MAD and D3(BJ) (175 atoms): 52 s on 16 vCPUs (AMD EPYC).", "rev-vdW-DF2 single point, with a search for lower electronic states, 6 runs (112 to 196 atoms): 188 to 841 s each on 32 vCPUs (AMD EPYC, Intel Xeon).", "optB88-vdW single point, with a search for lower electronic states, 6 runs (112 to 196 atoms): 221 to 577 s each on 32 vCPUs (AMD EPYC, Intel Xeon).", "RPBE single point, with a search for lower electronic states, 6 runs (112 to 196 atoms): 161 to 280 s each on 32 vCPUs (AMD EPYC, Intel Xeon).", "rev-vdW-DF2 single point of a molecule in the DFT code, with a search for lower electronic states, 2 runs (2 to 22 atoms): 14 to 46 s each on 8 vCPUs (AMD EPYC).", "optB88-vdW single point of a molecule in the DFT code, with a search for lower electronic states, 2 runs (2 to 22 atoms): 14 to 47 s each on 8 vCPUs (AMD EPYC).", "RPBE single point of a molecule in the DFT code, with a search for lower electronic states, 2 runs (2 to 22 atoms): 7 to 24 s each on 8 vCPUs (AMD EPYC).", "r²SCAN+rVV10 single point, with a search for lower electronic states, 3 runs (112 to 175 atoms): 517 to 1,863 s each on 60 vCPUs (AMD EPYC, Intel Xeon)."]}